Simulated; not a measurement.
{"formula": "Pb2Cd3(SeO3)4I2", "space_group": "P2/c", "property": "refractive index and optical absorption", "method": {"name": "r²SCAN by independent particles, moved to HSE06's gap, without excitons, local fields, phonons or spin–orbit coupling", "program": "dft", "known_error": "In our tests on 54 crystals with direct gaps over 1.2 eV, it missed the refractive index measured below the gap by 3% on average, while Abbe numbers were about a quarter too high, and absorption near the edge was often only half the measured."}, "notes": ["Local fields, which are strong in a molecule or a molecular ion, would lower the index most along its bonds, and can halve the birefringence. If p, d or f levels of Pb and I form a band edge, spin–orbit coupling mixes them, which can shrink the spread between polarisations.", "The onsets share the error of HSE06's gap. In our tests on ten halides of Tl or Pb, HSE06 without spin–orbit coupling missed the measured gap by 0.3 eV on average, either way.", "In our tests on five halides of Tl or Pb, HSE06's gap with the coupling was 0.4 to 1.0 eV narrower than the measured one.", "The remaining notes are on the crystal's structure and ground state.", "The gap in r²SCAN is typically 20 to 30% too narrow, by our tests.", "With spin–orbit coupling a gap in r²SCAN is usually too narrow, so it needn't be nearer the real one than the gap without."], "caution": "Some of these results are doubtful; see the notes after them.", "structure": {"cell": {"a": 11.211, "b": 5.42, "c": 16.746, "beta": 118.21}, "sites": [["Pb", "4g", 0.2942, 0.25, 0.0048], ["Cd", "2e", 0, 0.8143, 0.25], ["Cd", "4g", 0.0065, 0.2877, 0.0919], ["Se", "4g", 0.2026, 0.2394, 0.629], ["Se", "4g", 0.2303, 0.2477, 0.3454], ["I", "4g", 0.491, 0.2413, 0.8954], ["O", "4g", 0.0738, 0.317, 0.6507], ["O", "4g", 0.1483, 0.0265, 0.0676], ["O", "4g", 0.1368, 0.1561, 0.2372], ["O", "4g", 0.1566, 0.0455, 0.3908], ["O", "4g", 0.1561, 0.4486, 0.5408], ["O", "4g", 0.1558, 0.4886, 0.8567]], "relaxed_in": "r²SCAN", "starting_structure": "a calculated one from the Materials Project"}, "values": {"refractive_index_at_long_wavelengths": 2.03, "electronic_permittivity": 4.13, "refractive_index_at_589_nm": 2.1, "refractive_index_at_589_nm_by_polarisation": {"at 54° from c": 2.02, "at 26° from a": 2.13, "along b": 2.15}, "birefringence_at_long_wavelengths": 0.117, "birefringence_at_589_nm": 0.131, "abbe_number": 20, "onset_of_direct_absorption_at_1_per_μm_eV": 4.11, "onset_above_band_gap_eV": 0.14, "onset_of_direct_absorption_at_10_per_μm_eV": 4.6, "direct_absorption_at_589_nm_per_μm": 0, "efficiency_of_an_ideal_solar_cell_0.5_μm_thick_by_direct_absorption_percent": 0.0}, "ground_state": {"method": "r²SCAN", "program": "dft", "energy_above_hull_meV_per_atom": 0, "magnetic_order": "none"}, "notes_on_the_results": {"notes": ["Every transition is moved up by 0.57 eV, which makes the least direct gap 4.02 eV, as in HSE06. The band gap in HSE06 is 3.97 eV, and without phonons nothing is absorbed between the two.", "The transition across r²SCAN's least direct gap, at Γ, is allowed: its Kane energy 2|p|²/m is 1.01 eV, as a mean over polarisations. That is summed over the 2 transitions within about 0.03 eV of the lowest.", "Some polarisation reaches 1 per μm at 4.05 eV, and at 4.49 eV all of them do, a spread of 0.44 eV. The first polarisation lies at 12° from a and the last along b, 90° apart.", "Up to 11 eV, the mean ε₂, smoothed by 0.1 eV, has a peak of 6.1 at 6.2 eV.", "Spin–orbit coupling, which is left out, narrows the least direct gap by 0.47 eV, and may move the onsets by as much.", "The remaining notes are on the crystal's structure and ground state.", "The ground state's band edges weren't searched for again with spin–orbit coupling, so its gap with that may be too wide."]}, "run_times": {"this_property": ["HSE06 single point with band energies (46 atoms, 8 k-points, bands at 6 k-points): 91 s on 32 vCPUs (Intel Xeon).", "r²SCAN single point with independent-particle optics (46 atoms, 24 k-points, 12-point k-mesh for the optics, 431 bands, k·p interpolation between the k-points): 4.4 min on 16 vCPUs (Intel Xeon).", "r²SCAN single point with independent-particle optics (46 atoms, 24 k-points, 1 k-point for the optics, 82 empty bands): 61 s on 16 vCPUs (Intel Xeon).", "Together these used 2.3 vCPU-hours."]}}